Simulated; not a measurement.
{"formula": "Cr2RuIr5", "space_group": "Amm2", "property": "relaxed structure and formation energy", "method": {"name": "r²SCAN", "program": "dft", "known_error": "On magnetic metals in our tests, it missed measured formation enthalpies by 0.08 eV per atom and volumes by 2% on average. Its competing phases and elements may have used any of our builds. Put on one zero, their energies agreed within 0.13 meV per atom in nine of ten, but about one magnetic run in fifty ended in another state."}, "notes": ["A learned potential took the relaxation's first steps, and DFT finished it. No distortion of lower symmetry was looked for, except any that an order of spins or orbitals brings, so the crystal may be unstable against one.", "The values with spin–orbit coupling rest on a further run, with no atom moved and the spins started along c. All the others leave it out.", "The hull is built from a list of measured and predicted phases of these elements, in the same method. Most of those were relaxed by a learned potential and then loosely by DFT, which in a few left the potential's cell as it was.", "In our tests the cohesive energies of 22 transition metals missed by 0.4 eV per atom on average, and a compound carries its elements' errors in proportion.", "The states at the Fermi level are averaged over about 0.1 eV.", "A label such as Cr1 counts that element's sites, in the structure's order.", "The formation energy is relative to antiferromagnetic bcc Cr, hcp Ru and fcc Ir.", "Our list of phases has no other structure of this formula, so none was compared.", "r²SCAN puts the magnetic metals Cr, Fe and Co too low in energy beside many of their compounds, so one that has been made can seem unstable, most of all where that element is among its competing phases. In our tests, the formation energies of CoSb, Co₂P, Zr₂Co, HfCo₂, FeGe, FeSi and Cr₃Si lay about 0.1 to 0.2 eV per atom above measured ones, but those of Pt's alloys with Cr or Fe (CrPt₃, FePt, FePt₃ and Fe₃Pt) lay about as far below.", "The magnetic orders were compared without spin–orbit coupling, which is strong on Ru, and can change which is lowest.", "r²SCAN can give a metal moments that are too large, or that the real one lacks, and can choose the wrong order."], "structure": {"cell": {"a": 4.303, "b": 5.406, "c": 9.364}, "sites": [["Cr", "2a", 0, 0, 0], ["Cr", "2b", 0.5, 0, 0.3329], ["Ru", "2a", 0, 0, 0.4989], ["Ir", "2b", 0.5, 0, 0.8346], ["Ir", "4d", 0, 0.2482, 0.251], ["Ir", "4e", 0.5, 0.2486, 0.0821]], "relaxed_in": "r²SCAN", "before_relaxation": {"source": "a calculated one from the Open Quantum Materials Database", "space_group": "Amm2", "cell": {"a": 4.289, "b": 5.409, "c": 9.408}, "sites": [["Cr", "2a", 0, 0, 0], ["Cr", "2b", 0.5, 0, 0.3343], ["Ru", "2a", 0, 0, 0.4972], ["Ir", "2b", 0.5, 0, 0.8364], ["Ir", "4d", 0, 0.2462, 0.252], ["Ir", "4e", 0.5, 0.2466, 0.082]]}}, "values": {"formation_energy_eV_per_atom": -0.193, "energy_above_hull_meV_per_atom": 26, "cohesive_energy_eV_per_atom": 6.3, "band_gap_eV": 0.0, "states_at_fermi_level_per_eV_per_atom": 0.73, "unenhanced_sommerfeld_coefficient_mJ_per_K2_per_mol_of_atoms": 1.73, "density_g_per_cm3": 17.78, "volume_Å3_per_atom": 13.61, "magnetic_order": "ferrimagnetic", "kind_of_order_is_decided_in_this_method": true, "net_moment_μB_per_formula_unit": 1.52, "formation_energy_with_spin_orbit_eV_per_atom": -0.196, "band_gap_with_spin_orbit_eV": 0.0, "states_at_fermi_level_with_spin_orbit_per_eV_per_atom": 0.69, "dimensions_of_bonding": 3, "is_polar": true, "nearest_neighbours_Å": {"Cr–Ir": 2.65, "Cr–Ru": 2.65}, "neighbours": {"Cr1": "10 Ir (6 at 2.65, 2 at 2.70 and 2 at 2.71 Å) and 2 Ru at 2.70 Å [anticuboctahedron]", "Cr2": "10 Ir (4 at 2.65, 4 at 2.70 and 2 at 2.71 Å) and 2 Ru at 2.65 Å [anticuboctahedron]", "Ru": "4 Cr (2 at 2.65 and 2 at 2.70 Å) and 8 Ir (4 at 2.66, 2 at 2.68 and 2 at 2.73 Å) [anticuboctahedron]", "Ir1": "4 Cr (2 at 2.65 and 2 at 2.70 Å) and 8 Ir (4 at 2.66, 2 at 2.68 and 2 at 2.73 Å) [anticuboctahedron]", "Ir2": "4 Cr (2 at 2.65, 1 at 2.70 and 1 at 2.71 Å), 6 Ir at 2.66 to 2.72 Å and 2 Ru at 2.68 and 2.73 Å [anticuboctahedron]", "Ir3": "4 Cr (2 at 2.65, 1 at 2.70 and 1 at 2.71 Å), 2 Ru at 2.66 Å and 6 Ir at 2.67 to 2.73 Å [anticuboctahedron]"}, "shortest_distances_of_other_pairs_Å": {"Cr–Cr": 3.79}, "lowest_mixture_of_other_formulas": [{"formula": "CrIr3", "space_group": "Pm-3m", "share_of_atoms": 0.75, "formation_energy_eV_per_atom": -0.249, "structure_is_from": "the Materials Project"}, {"formula": "CrIr", "space_group": "Pmma", "share_of_atoms": 0.125, "formation_energy_eV_per_atom": -0.249, "structure_is_by_analogy": true}, {"formula": "Ru", "share_of_atoms": 0.125}], "energy_above_that_mixture_meV_per_atom": 26}, "notes_on_the_results": {"notes": ["The relaxed crystal is itself among the listed phases, one from OQMD."]}, "run_times": {"relaxation_and_ground_state": ["The learned potential PET-OMat, first guess at the structure, which DFT may not use (8 atoms): 9 s on 4 vCPUs (AMD EPYC).", "r²SCAN single point, 2 runs (8 atoms, spin-polarised): 38 s (96 k-points) and 83 s (360 k-points, light settings) on 4 vCPUs (AMD EPYC).", "r²SCAN relaxation, 4 runs (spin-polarised): from 28 s (8 atoms, 360 k-points, 7 steps) to 72 s (16 atoms, 432 k-points, 5 steps) on 16 vCPUs (AMD EPYC), summing to 2.9 min.", "r²SCAN single point, 12 runs (8 atoms, light settings): from 15 s (420 k-points) to 33 s (480 k-points, spin-polarised) on 4 vCPUs (AMD EPYC), summing to 5.5 min.", "r²SCAN single point, 18 runs (spin-polarised): from 17 s (16 atoms, 210 k-points, light settings) to 59 s (16 atoms, 256 k-points, light settings) on 16 vCPUs (AMD EPYC), summing to 9.6 min.", "r²SCAN single point with band energies (8 atoms, 864 k-points, bands at 317 k-points, spin-polarised): 38 s on 16 vCPUs (AMD EPYC).", "r²SCAN single point with density of states (8 atoms, 189 k-points, 1,512-point k-mesh for the density of states, spin-polarised): 19 s on 16 vCPUs (AMD EPYC).", "r²SCAN+SOC single point with density of states (8 atoms, 189 k-points, 1,512-point k-mesh for the density of states): 57 s on 16 vCPUs (AMD EPYC).", "Together these used 4.4 vCPU-hours."]}}